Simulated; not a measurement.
{"formula": "GaAl7O12", "space_group": "R-3", "property": "vacancy", "of": {"defect": "Al vacancy", "site": ["Al", "6c", 0, 0, 0.3511], "charge": 0}, "method": {"name": "r²SCAN supercell, relaxed in a fixed cell", "program": "dft", "known_error": "In 25 pure metals the vacancy's energy was 0.3 eV from the measured one on average and up to 1.1 eV off, and five vacancies other than O's in compounds with a gap were 0.2 to 1.1 eV too low; no alloy or metallic compound was checked, and of magnetic compounds only two oxides, whose O vacancies were 0.3 and 0.9 eV too high."}, "notes": ["It is in a supercell of 80 atoms that repeats every 9.6 Å.", "In the compound the chemical potential of Al is at most its element's, and wherever it is lower, the vacancy costs less by as much.", "Only the neutral defect was calculated, though in a crystal with a gap a charged one may cost less.", "An element's sites are numbered in the order in which the structure lists them.", "The remaining notes are on the crystal's structure and ground state.", "The gap in r²SCAN is typically 20 to 30% too narrow, by our tests."], "caution": "Some of these results are doubtful; see the notes after them.", "values": {"formation_energy_with_its_atom_put_in_its_element_eV": 12.95, "the_same_with_no_atom_moved_eV": 14.3, "element_as": "fcc Al (space group Fm-3m)", "change_of_net_moment_muB": 3.0}, "structure": {"cell": {"a": 9.575, "c": 13.056}, "sites": [["Ga", "6c", 0, 0, 0.1435], ["Al", "6c", 0, 0, 0.3511], ["Al", "18f", 0.0017, 0.5011, 0.1475], ["Al", "18f", 0.0024, 0.5004, 0.3514], ["O", "18f", 0.0005, 0.347, 0.7513], ["O", "18f", 0.0025, 0.1565, 0.2523], ["O", "18f", 0.0138, 0.179, 0.5833], ["O", "18f", 0.0139, 0.8276, 0.0815]], "relaxed_in": "r²SCAN", "starting_structure": "an ordered model of a disordered alloy, made by putting other elements into a structure from the Materials Project or the Crystallography Open Database and relaxing it with the learned potential PET-OMat"}, "ground_state": {"method": "r²SCAN", "program": "dft", "energy_above_hull_meV_per_atom": 8, "magnetic_order": "none"}, "notes_on_the_results": {"notes": ["Of the sites that DFT relaxed, the cheapest is Al1.", "Relaxing moves the nearest atoms: 6 O by 0.16 Å outwards on average.", "The crystal's gap in r²SCAN is 6.36 eV, and the vacancy leaves 2.0 electrons in it, about 0.4 eV above the valence band, and 3.0 empty states in it, about 0.9 eV above the valence band (from 0.6 to 1.1 eV in this cell). Further filled levels lie up to about 0.2 eV above the valence band.", "Many real oxides, nitrides and halides trap a hole on one or two anions beside a cation's vacancy, and a functional without exact exchange tends to spread it. So such a vacancy's empty levels may lie much deeper in the gap, and nothing here shows that it is a shallow acceptor.", "A learned potential (PET-OMat) gave DFT its first guesses. It also pushed the atoms around this vacancy to look for other minima, and the lowest that it reached in that way led DFT to a higher form. 12 further starting structures for DFT had a new bond between two of the vacancy's anions. Those gave no clearly lower form. Also relaxed: Al2 from its first guess, 0.01 eV higher (its largest move is O's 0.22 Å and its highest filled level lies about 0.4 eV above the valence band); Al3 from its first guess, 0.10 eV higher (its largest move is O's 0.23 Å and its highest filled level lies about 0.4 eV above the valence band); Al1 from a pushed guess, 0.35 eV higher (its largest move is O's 0.79 Å, its shortest new contact is O–O at 1.50 Å and its highest filled level lies about 0.7 eV above the valence band); Al2 from a pushed guess, 0.38 eV higher; Al3 from a pushed guess, 0.43 eV higher; Al2 from another pushed guess, 0.51 eV higher; Al3 from another pushed guess, 0.72 eV higher; Al3 from another pushed guess, 0.85 eV higher; Al1 from a starting structure with bonded anions, 0.89 eV higher; Al3 from a starting structure with bonded anions, 1.35 eV higher; Al2 from a starting structure with bonded anions, 1.36 eV higher; Al1 from a starting structure with bonded anions, 1.49 eV higher; and 6 more."]}, "run_times": {"this_property": ["The learned potential PET-OMat, relaxations of a supercell with a vacancy (79 atoms, 3 defect positions): 72 s on 16 vCPUs (Intel Xeon).", "r²SCAN relaxation in a fixed cell, 45 runs (2×2×2 k-mesh): from 13 s (80 atoms, 5 steps) to 2.0 min (79 atoms, spin-polarised, 7 steps) on 16 vCPUs, summing to 38 min.", "r²SCAN single point, 55 runs (79 atoms, spin-polarised): from 16 s (2×2×2 k-mesh) to 2.0 min (25 k-points) on 16 vCPUs (AMD EPYC), summing to 32 min.", "r²SCAN single point, 2 runs (40 atoms): 12 s (16 k-points) and 17 s (50 k-points) on 4 vCPUs (AMD EPYC).", "Together these used 19 vCPU-hours.", "Its runs, timed or not, include those on the perfect crystal, but not any shared ones behind its element's energy."]}}